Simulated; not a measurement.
{"formula": "InGeTaS5", "space_group": "P-1", "property": "surface energy and band edges", "of": {"face": "(1 0 1)", "termination": "3 S, with InS2 at 0.47 Å beneath it as cut"}, "method": {"name": "r²SCAN on a slab, with HSE06 for the band edges that are marked so", "program": "dft", "known_error": "In our tests on ten faces, ionisation energies were on average 0.4 eV off in HSE06 and 0.8 in r²SCAN, and up to 1.1 and 1.7 too low (MgO), and seven faces' affinities 0.3 and 0.4 eV off on average, and up to 0.9 and 1.2; the surface energy is untested."}, "notes": ["Layers, chains or molecules can stay where the learned potential left them, with forces under the limit, so the outer atoms' moves are unsure.", "The cut breaks no bond between nearest neighbours.", "The slab is bare and stoichiometric. A learned potential (PET-OMat) chose its cut and starting positions, from which r²SCAN relaxed it, with its middle held. A reconstruction may have been missed.", "The values leave out spin–orbit coupling."], "caution": "Some of these results are doubtful; see the notes after them.", "values": {"surface_energy_J_per_m2": 0.032, "cleavage_energy_meV_per_A2": 4.1, "ionisation_energy_eV": 5.88, "electron_affinity_eV": 5.44, "ionisation_energy_hse06_eV": 6.07, "electron_affinity_hse06_eV": 5.29, "gap_at_face_eV": 0.44, "tensile_surface_stress_averaged_over_directions_N_per_m": 0.0, "outer_atoms_move_out_from_slab_middle_A": {"S": 0.02}}, "structure": {"cell": {"a": 6.913, "b": 6.981, "c": 8.851, "alpha": 79.92, "beta": 73.06, "gamma": 76.56}, "sites": [["In", "2i", -0.0186, 0.4563, 0.2108], ["Ge", "2i", 0.2065, 0.9798, 0.8817], ["Ta", "2i", 0.4765, 0.7614, 0.4977], ["S", "2i", 0.1146, 0.9399, 0.1496], ["S", "2i", 0.2485, 0.0635, 0.4978], ["S", "2i", 0.2588, 0.5596, 0.4692], ["S", "2i", 0.3797, 0.2238, 0.7979], ["S", "2i", 0.3863, 0.6973, 0.7942]], "relaxed_in": "r²SCAN", "starting_structure": "a calculated one from the Open Quantum Materials Database", "slab": {"atoms": 48, "thickness_A": 17.8, "surface_cell": {"a": 6.98, "b": 9.51, "gamma": 90.3}}}, "ground_state": {"method": "r²SCAN", "program": "dft", "energy_above_hull_meV_per_atom": 97, "magnetic_order": "none"}, "notes_on_the_results": {"notes": ["The face is weakly bound and r²SCAN lacks long-range dispersion forces, so its surface energy may be too low.", "The remaining notes are on the crystal's structure and ground state.", "The crystal's relaxation moved far from the starting structure.", "In r²SCAN, a gap as narrow as this crystal's is often half the real one, or less."]}, "run_times": {"this_property": ["The learned potential PET-OMat, first guess at the structure, which DFT may not use (16 atoms): 11 s on 4 vCPUs (AMD EPYC).", "The learned potential PET-OMat, screening and relaxations of candidate slabs, 3 runs (at most 128 atoms): from 94 s (1 face) to 9.1 min (16 faces) on 16 vCPUs (AMD EPYC), summing to 13 min.", "r²SCAN relaxation in a fixed cell, 6 runs (cell with vacuum): from 43 s (32 atoms, 12 k-points, 6 steps) to 84 s (48 atoms, 12 k-points, 8 steps) on 16 vCPUs, summing to 7.2 min.", "r²SCAN single point, 12 runs: from 7 s (16 atoms, 81 k-points) to 93 s (80 atoms, 10 k-points, cell with vacuum) on 16 vCPUs, summing to 6.8 min.", "r²SCAN single point with band energies, 5 runs: from 8 s (16 atoms, 60 k-points, bands at 1 k-point) to 2.0 min (80 atoms, 10 k-points, bands at 17 k-points, cell with vacuum) on 16 vCPUs, summing to 4.7 min.", "HSE06 single point with band energies (16 atoms, 48 k-points, bands at 1 k-point): 31 s on 32 vCPUs (Intel Xeon).", "HSE06 single point (16 atoms, 48 k-points): 18 s on 32 vCPUs (AMD EPYC).", "HSE06 single point, 3 runs (cell with vacuum): from 2.2 min (32 atoms, 6 k-points) to 6.2 min (48 atoms, 6 k-points) on 16 vCPUs (Intel Xeon), summing to 14 min.", "Together these used 13 vCPU-hours.", "These runs were for 3 cuts of its faces together."]}}